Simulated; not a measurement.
{"formula": "Cu3CrS4", "space_group": "I-42m", "property": "orbital make-up of the electronic states", "method": {"name": "r²SCAN, with Löwdin's projections of the states", "program": "our DFT code", "known_error": "In our tests on 61 crystals, our DFT code and VASP agreed within 0.05 eV on a centre and 1 point on a share nine times in ten, but another choice of orbitals often changes a share by 10 to 60% of itself, and typically moves a centre by 0.1 eV, or by 0.3 for an early metal's d and 0.7 for a metal's p."}, "notes": ["Our DFT code projects the states on free atoms' orbitals, made orthogonal by Löwdin's method, and our own script averages over energy, so counts and shares are approximate.", "A shell's centre is the mean energy of the middle 80% of its filled states, over all its element's atoms, and its marks are the means around their 10% and 90% points. Its count includes its share of the bonds, so a formally empty shell has one too.", "Energies are from the Fermi level, and states are counted down to −12 eV, or −17 for Cr 3d and S 3p. A shell may have gaps between its marks, so its centre is a mean and needn't be a level. Weight in a distant band can pull a mark far out, and the centre too.", "Densities of states are of both spins, and are converged to about 5%, except beside narrow peaks and in dips. Those at the Fermi level are averaged over about 0.1 eV, so beside a steep edge they take in its tail.", "The rest of the states lies in shells that aren't named, such as most elements' outer s, or in no orbital, as between the atoms. Most metals' empty p shells aren't projected on, so their neighbours' counts and shares take in part of that weight.", "The remaining notes are on the crystal's structure and ground state.", "Without a U, r²SCAN can turn an insulating sulfide or selenide with moments into a metal, as r²SCAN did GaV₄S₈ in our tests, though most such metals had no gap in HSE06 either.", "r²SCAN can give a metal moments that are too large, or that the real one lacks, and can choose the wrong order."], "values": {"filled_shells": {"Cu 3d": {"electrons_per_atom": 9.6, "centre_eV": -2.33, "lower_mark_eV": -4.2, "upper_mark_eV": -0.9}, "Cr 3d": {"electrons_per_atom": 4.8, "centre_eV": -2.61, "lower_mark_eV": -5.8, "upper_mark_eV": -0.6}, "S 3p": {"electrons_per_atom": 4.8, "centre_eV": -3.84, "lower_mark_eV": -5.5, "upper_mark_eV": -0.7}}, "states_at_the_fermi_level_per_eV_per_atom": 0.45, "mean_states_per_eV_per_atom_in_ranges_from_the_fermi_level": {"−1.5 to 0 eV": 0.99, "−0.3 to 0 eV": 0.67, "0 to 0.3 eV": 0.29, "0 to 1.5 eV": 0.28}, "shares_at_the_fermi_level_percent": {"S 3p": 44, "Cu 3d": 35, "Cr 3d": 15, "the rest": 5}, "states_at_the_fermi_level_per_eV_per_atom_of_its_element": {"Cu 3d": 0.42, "Cr 3d": 0.55, "S 3p": 0.4}}, "structure": {"cell": {"a": 5.22, "c": 10.332}, "sites": [["Cu", "2a", 0, 0, 0], ["Cu", "4d", 0, 0.5, 0.25], ["Cr", "2b", 0, 0, 0.5], ["S", "8i", 0.2432, 0.2432, 0.3773]], "relaxed_in": "r²SCAN", "starting_structure": "a calculated one from the Alexandria database"}, "ground_state": {"method": "r²SCAN", "program": "our DFT code", "energy_above_hull_meV_per_atom": 55, "magnetic_order": "ferromagnetic"}, "notes_on_the_results": {"notes": ["Within 1.5 eV of the Fermi level the density of states, per eV and atom and averaged over about 0.1 eV, is highest (1.29) at −1.40 eV. It stays above half of that from −2.63 to −0.12 eV, which reaches beyond those 1.5 eV. Within 1.5 eV of the Fermi level it is lowest (0.085) at +0.55 eV.", "The remaining notes are on the crystal's structure and ground state.", "Another structure of this formula, one built by analogy with a form of Cu₃VS₄, in space group P-43m, lies 9 meV per atom below the crystal."]}, "run_times": {"this_property": ["Our DFT code, r²SCAN single point with density of states (8 atoms, 8×8×8 k-mesh, 14×14×14 k-mesh for the density of states, spin-polarised): 52 s on 16 vCPUs (Intel Xeon)."]}}